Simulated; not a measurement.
{"formula": "KBiCl4", "space_group": "C2/c", "property": "Bader charges", "method": {"name": "r²SCAN+rVV10, with Bader's analysis of the density", "program": "our DFT code", "known_error": "In our tests on over 100 crystals, our DFT code's and VASP's mean charges of an element differed by 0.01 e in the median, and by about 0.3 e at most, in perchlorates, where our DFT code's match a calculation with all the electrons."}, "notes": ["A Bader charge is not an oxidation state: in a salt it's usually smaller, and in an alloy it also counts how the atoms share the space.", "Our own script averages the atoms' charges, and gives any maximum of the density on a bond between two like atoms of a non-metal or metalloid to those atoms.", "The values leave out spin–orbit coupling.", "The remaining notes are on the crystal's structure and ground state.", "Without spin–orbit coupling, the gap in r²SCAN+rVV10 of a compound of Pb, Bi or Po can be far wider than the real one, as it is in PbTe and Bi₂Te₃.", "With spin–orbit coupling a gap in r²SCAN+rVV10 is usually too narrow, so it needn't be nearer the real one than the gap without."], "values": {"mean_charges_e": {"K": 0.87, "Bi": 1.74, "Cl": -0.65}, "mean_basin_volumes_Å3": {"K": 22.4, "Bi": 20.6, "Cl": 35.5}}, "structure": {"cell": {"a": 7.554, "b": 17.817, "c": 6.363, "beta": 111.25}, "sites": [["K", "4e", 0, 0.1829, 0.25], ["Bi", "4e", 0, 0.4266, 0.25], ["Cl", "8f", 0.2178, 0.4479, 0.6925], ["Cl", "8f", 0.2375, 0.3243, 0.2229]], "relaxed_in": "r²SCAN+rVV10", "starting_structure": "a calculated one from the Alexandria database"}, "ground_state": {"method": "r²SCAN+rVV10", "program": "our DFT code", "energy_above_hull_meV_per_atom": 54, "magnetic_order": "none"}, "notes_on_the_results": {"notes": ["The basins leave out 7% of the cell, where the density is under 0.001 electrons per bohr³."]}, "run_times": {"this_property": ["Our DFT code, r²SCAN+rVV10 single point with Bader charges (12 atoms, 108 k-points): 7 s on 16 vCPUs (AMD EPYC)."]}}